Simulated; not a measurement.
{"formula": "Rb3AuO", "space_group": "Pm-3m", "property": "band gap", "method": {"name": "HSE06, without phonons or spin–orbit coupling, but for the values that name the coupling", "program": "dft"}, "notes": ["The change that spin–orbit coupling makes to the gap is from HSE06 made self-consistent with it.", "In our tests on 16 gaps under 4 eV, HSE06 with the coupling was 0.2 eV narrower than measured on average, and it can be 1 eV narrower in an ionic crystal.", "The remaining notes are on the crystal's structure and ground state.", "A real form can lie above another if it is made at high pressure or temperature. DFT can also misrank two forms, as r²SCAN puts rutile above anatase, and hcp Co above bcc.", "The ground state's two gaps alone don't show whether spin–orbit coupling has inverted the bands."], "caution": "The crystal's structure or ground state is in some doubt; see the notes after the results.", "values": {"band_gap_eV": 0.99, "gap_type": "indirect", "valence_top_at": "Γ", "conduction_bottom_at": "X", "least_direct_gap_eV": 1.08, "least_direct_gap_at": "X", "band_gap_with_spin_orbit_eV": 0.94, "least_direct_gap_with_spin_orbit_eV": 1.03}, "structure": {"cell": {"a": 5.45}, "sites": [["Rb", "3c", 0, 0.5, 0.5], ["Au", "1a", 0, 0, 0], ["O", "1b", 0.5, 0.5, 0.5]], "relaxed_in": "r²SCAN+rVV10", "starting_structure": "a measured one from the Crystallography Open Database"}, "ground_state": {"method": "r²SCAN+rVV10", "program": "dft", "energy_above_hull_meV_per_atom": 35, "band_gap_eV": 0.19, "band_gap_with_spin_orbit_eV": 0.14, "magnetic_order": "none"}, "notes_on_the_results": {"notes": ["The remaining notes are on the crystal's structure and ground state.", "Another structure of this formula, one built by analogy with a form of Rb₃OCl, in space group Pnma, lies 27 meV per atom below the crystal."], "on_the_method": {"known_error": "In our tests on 27 semiconductors to which it gave under 1 eV, HSE06 missed the measured gap by 0.2 eV on average."}}, "run_times": {"this_property": ["HSE06 single point with band energies (5 atoms, 5×5×5 k-mesh, bands at 2 k-points): 14 s on 16 vCPUs (AMD EPYC).", "HSE06+SOC single point with band energies (5 atoms, 5×5×5 k-mesh, bands at 1 k-point): 3.5 min on 16 vCPUs (Intel Xeon).", "Together these used 60 vCPU-minutes."]}}